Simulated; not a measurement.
{"formula": "Mg2Fe3Sb", "space_group": "R-3m", "property": "magnetic moments under pressure", "method": {"name": "r²SCAN, from cells of slightly less and more volume with the shape and atoms relaxed, at 0 K", "program": "dft", "known_error": "In our tests of r²SCAN on three strongly magnetic metals, the net moment's fall with pressure was within 12% of the measured one in two of them, but three times too small in YFe₂, and in 29 crystals whose d ln m/d ln V was 1 or more, another meta-GGA found no magnetic order in half, and typically differed by a factor of two in the rest."}, "notes": ["The values leave out spin–orbit coupling.", "The remaining notes are on the crystal's structure and ground state.", "r²SCAN puts the magnetic metals Cr, Fe and Co too low in energy beside many of their compounds, so one that has been made can seem unstable, most of all where that element is among its competing phases.", "r²SCAN can give a metal moments that are too large, or that the real one lacks, and can choose the wrong order."], "values": {"log_moment_slope_with_log_volume": 0.64, "hydrostatic_bulk_modulus_GPa": 92.1}, "structure": {"cell": {"a": 5.152, "c": 12.735}, "sites": [["Mg", "6c", 0, 0, 0.3793], ["Fe", "9d", 0.5, 0, 0.5], ["Sb", "3a", 0, 0, 0]], "relaxed_in": "r²SCAN", "starting_structure": "a guess, made by putting other elements into a structure that a learned potential had relaxed, and scaling its cell"}, "ground_state": {"method": "r²SCAN", "program": "dft", "energy_above_hull_meV_per_atom": 284, "magnetic_order": "antiferromagnetic"}, "notes_on_the_results": {"notes": ["With 2% less and more volume (steps of 0.02 in ln V), and the shape and atoms relaxed, in the same magnetic order, the pressure changes by +1.93 and −1.76 GPa, which is a bulk modulus of 92.1 GPa. Each 1% of volume changes a by 0.33% and c by 0.33%.", "The integral of the spin density's size, which is 1.50 μB per atom, changes by −1.31% when squeezed and by +1.26% when stretched, so d ln m/d ln V is 0.64."]}, "run_times": {"this_property": ["r²SCAN relaxation in a fixed cell, 5 runs (12 atoms, 500 k-points, spin-polarised): from 9 s (1 step) to 20 s (3 steps) on 16 vCPUs (AMD EPYC), summing to 71 s."]}}